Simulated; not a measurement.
{"formula": "Hf4ZnAlC2", "space_group": "P-6m2", "property": "relaxed structure and formation energy", "method": {"name": "r²SCAN", "program": "dft", "known_error": "On alloys and other crystals with few anions or none in our tests, it missed measured formation enthalpies by 0.05 eV per atom and volumes by 1.5% on average. Its competing phases and elements may have used any of our builds. Put on one zero, their energies agreed within 0.13 meV per atom in nine of ten, but about one magnetic run in fifty ended in another state."}, "notes": ["A learned potential took the relaxation's first steps, and DFT finished it. No distortion of lower symmetry was looked for, except any that an order of spins or orbitals brings, so the crystal may be unstable against one.", "The values with spin–orbit coupling rest on a further run, with no atom moved. All the others leave it out.", "The hull is built from a list of measured and predicted phases of these elements, in the same method. Most of those were relaxed by a learned potential and then loosely by DFT, which in a few left the potential's cell as it was.", "In our tests the cohesive energies of 22 transition metals missed by 0.4 eV per atom on average, and a compound carries its elements' errors in proportion.", "The states at the Fermi level are averaged over about 0.1 eV.", "A label such as Hf1 counts that element's sites, in the structure's order.", "Our list of phases has no other structure of this formula, so none was compared."], "structure": {"cell": {"a": 3.26, "c": 14.278}, "sites": [["Hf", "2g", 0, 0, 0.3365], ["Hf", "2h", "1/3", "2/3", 0.1604], ["Zn", "1a", 0, 0, 0], ["Al", "1d", "1/3", "2/3", 0.5], ["C", "2i", "2/3", "1/3", 0.2483]], "relaxed_in": "r²SCAN", "before_relaxation": {"source": "a calculated one from the Open Quantum Materials Database", "space_group": "P-6m2", "cell": {"a": 3.27, "c": 14.335}, "sites": [["Hf", "2g", 0, 0, 0.3366], ["Hf", "2h", "1/3", "2/3", 0.1615], ["Zn", "1a", 0, 0, 0], ["Al", "1d", "1/3", "2/3", 0.5], ["C", "2i", "2/3", "1/3", 0.249]]}}, "values": {"formation_energy_eV_per_atom": -0.687, "energy_above_hull_meV_per_atom": 68, "cohesive_energy_eV_per_atom": 6.4, "band_gap_eV": 0.0, "states_at_fermi_level_per_eV_per_atom": 0.41, "unenhanced_sommerfeld_coefficient_mJ_per_K2_per_mol_of_atoms": 0.97, "density_g_per_cm3": 10.49, "volume_Å3_per_atom": 16.43, "magnetic_order": "none", "formation_energy_with_spin_orbit_eV_per_atom": -0.689, "band_gap_with_spin_orbit_eV": 0.0, "states_at_fermi_level_with_spin_orbit_per_eV_per_atom": 0.42, "dimensions_of_bonding": 3, "is_polar": false, "nearest_neighbours_Å": {"Hf–C": 2.26, "Hf–Zn": 2.96, "Hf–Al": 3.0}, "neighbours": {"Hf1": "3 C at 2.26 Å, 3 Al at 3.00 Å and 9 Hf (3 at 3.14 and 6 at 3.26 Å)", "Hf2": "3 C at 2.26 Å, 3 Zn at 2.96 Å and 9 Hf (3 at 3.14 and 6 at 3.26 Å)", "Zn": "6 Hf at 2.96 Å and 6 Zn at 3.26 Å [anticuboctahedron]", "Al": "6 Hf at 3.00 Å and 6 Al at 3.26 Å [anticuboctahedron]", "C": "6 Hf at 2.26 Å [CHf₆ octahedron]"}, "lowest_mixture_of_other_formulas": [{"formula": "Hf6C5", "space_group": "C2/m", "share_of_atoms": 0.47, "formation_energy_eV_per_atom": -1.04, "structure_is_from": "Alexandria"}, {"formula": "Hf3Zn3C", "space_group": "Fd-3m", "share_of_atoms": 0.254, "formation_energy_eV_per_atom": -0.543, "structure_is_from": "the Materials Project"}, {"formula": "Hf4Al3", "space_group": "P6/mmm", "share_of_atoms": 0.179, "formation_energy_eV_per_atom": -0.446, "structure_is_from": "the Materials Project"}, {"formula": "Hf2ZnAl3", "space_group": "R-3m", "share_of_atoms": 0.096, "formation_energy_eV_per_atom": -0.5, "structure_is_from": "the Materials Project"}], "energy_above_that_mixture_meV_per_atom": 68}, "notes_on_the_results": {"notes": ["Through its 3 C, each Hf shares edges with 3 Hf, and corners with 9 Hf (Hf–C–Hf 92 to 180°). That count leaves out Zn and Al.", "The formation energy is relative to hcp Hf, hcp Zn, fcc Al and graphite.", "No lower state came from starting with parallel spins."]}, "run_times": {"relaxation_and_ground_state": ["The learned potential PET-MAD, first guess at the structure, which DFT may not use (8 atoms): 11 s on 4 vCPUs (AMD EPYC).", "r²SCAN single point, 5 runs (8 atoms): from 7 s (363 k-points, light settings) to 19 s (363 k-points, spin-polarised, light settings) on 4 vCPUs (AMD EPYC), summing to 68 s.", "r²SCAN relaxation (8 atoms, 432 k-points, 6 steps): 20 s on 4 vCPUs (AMD EPYC).", "r²SCAN single point with band energies (8 atoms, 432 k-points, bands at 150 k-points): 30 s on 4 vCPUs (AMD EPYC).", "r²SCAN single point with density of states (8 atoms, 162 k-points, 1,296-point k-mesh for the density of states): 17 s on 4 vCPUs (AMD EPYC).", "r²SCAN+SOC single point with density of states (8 atoms, 162 k-points, 1,296-point k-mesh for the density of states): 24 s on 16 vCPUs (AMD EPYC).", "Together these used 16 vCPU-minutes."]}}